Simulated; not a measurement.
{"formula": "Sr2Pd4GaGe3", "space_group": "P-4m2", "property": "Bader charges", "method": {"name": "r²SCAN, with Bader's analysis of the density", "program": "our DFT code", "known_error": "In our tests on over 100 crystals, our DFT code's and VASP's mean charges of an element differed by 0.01 e in the median, and by about 0.3 e at most, in perchlorates, where our DFT code's match a calculation with all the electrons."}, "notes": ["Sites are numbered by element in the order of the structure's list, and are given only where an element's atoms differ by 0.05 e or more.", "A Bader charge is not an oxidation state: in a salt it's usually smaller, and in an alloy it also counts how the atoms share the space.", "Our own script averages the atoms' charges, and gives any maximum of the density on a bond between two like atoms of a non-metal or metalloid to those atoms.", "Electrons between the atoms, as in an electride, count as an atom's unless the density has a maximum there."], "values": {"mean_charges_e": {"Sr": 1.41, "Pd": -0.73, "Ga": 0.26, "Ge": -0.05}, "charges_of_unlike_sites_e": {"Pd1": -0.58, "Pd2": -0.58, "Pd3": -0.89}, "mean_basin_volumes_Å3": {"Sr": 18.1, "Pd": 21.8, "Ga": 16.8, "Ge": 19.2}}, "structure": {"cell": {"a": 4.381, "c": 10.296}, "sites": [["Sr", "2g", 0, 0.5, 0.2509], ["Pd", "1a", 0, 0, 0], ["Pd", "1b", 0.5, 0.5, 0], ["Pd", "2g", 0, 0.5, 0.6292], ["Ga", "1c", 0.5, 0.5, 0.5], ["Ge", "1d", 0, 0, 0.5], ["Ge", "2g", 0, 0.5, 0.8766]], "relaxed_in": "r²SCAN", "starting_structure": "a calculated one from the Alexandria database"}, "ground_state": {"method": "r²SCAN", "program": "our DFT code", "energy_above_hull_meV_per_atom": 20, "magnetic_order": "none"}, "run_times": {"this_property": ["Our DFT code, r²SCAN single point with Bader charges (10 atoms, 432 k-points): 53 s on 4 vCPUs (AMD EPYC)."]}}